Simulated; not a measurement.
{"fragment": "CO", "formula": "CO", "face": "tetragonal MoSi₂(112)", "about": "Part of a network of reactions for the thermal atomic layer deposition of MoSi2 on itself. The slab was cut from the crystal at rev-vdW-DF2's lattice (a = 3.215, c = 7.867 Å), and is 8.3 Å thick, with its lowest 57% of atoms held and Si outermost. In rev-vdW-DF2 it had the lowest surface energy of 19 endings of 9 low-index faces that aren't polar, each in its smallest cell, at chemical potentials midway between those of the film's equilibria with its two neighbouring solids. In rev-vdW-DF2's tests of this slab with Cl, CO and an adatom, a finer k-mesh than the energies' moved an energy of adsorption by up to 0.02 eV (1.8%), a wider cell (where the site was the same) by 0.03 eV (2.3%), and more held layers by 0.09 eV (7.4%), where the percentages are of those energies' mean size. Its outer atoms shift off their symmetric places, in patterns that lie within 0.02 eV a cell of one another. The film is taken to be this form of the crystal, though it may grow in another, or be amorphous.", "method": "Plane-wave PAW DFT. rev-vdW-DF2 made the structures and vibrations, from starts that learned potentials proposed, and r²SCAN+rVV10, optB88-vdW and RPBE are single points on those structures. optB88-vdW is close kin to rev-vdW-DF2, so their agreement shows little, and RPBE has no dispersion, so it binds large fragments too weakly. A star marks what is adsorbed. Each fragment is alone in its cell on a clean face, where a film that grows is crowded and rough. Energies are electronic, with no zero-point energy unless they say so. The slab is Mo24Si60, with its lowest 48 atoms held, in a cell of 1.24 nm² by 25 Å, with a dipole correction. Its k-mesh is 2×2 shifted for structures and 3×3 for energies, which are extrapolated from a Gaussian smearing of 0.2 eV. Each energy had a search for lower electronic states. rev-vdW-DF2's also tested for a magnet, and the other methods have spin only where it found one. Free molecules and solids were relaxed in rev-vdW-DF2 too, in cells and meshes of their own, and each method has one cutoff for them and the slab. Atoms count as bonded within 1.22 times the sum of their covalent radii plus 0.1 Å, and hollows of different stacking aren't told apart. Wavenumbers are with the slab held still, so by the reduced mass the stretch of a bond to one of its atoms is too low, by up to about half where that atom is much the lighter.", "search": "The learned potential PET-MAD relaxed 40 starts, which were made by docking it at random sites. It then tried 16 changes to the lowest. Another learned potential relaxed 48 more starts. DFT relaxed 3 of the proposed structures.", "known_errors": ["Against 9 binding energies of H, O and small molecules on Ru, Rh and Ir, derived from measurements, the mean absolute error was 0.33 eV (29% of the mean size) in rev-vdW-DF2, 0.49 (43%) in r²SCAN+rVV10, 0.33 (29%) in optB88-vdW and 0.29 (25%) in RPBE. In rev-vdW-DF2, all of them were too strong. RPBE's error is mostly that of NH₃ and two alkanes, which it binds too weakly or not at all. In rev-vdW-DF2, 7 differences between them of over 0.2 eV (0.61 on average) were 25% off, and 100% had the right sign. So rev-vdW-DF2 missed our pass mark (0.2 eV and 25%, with differences under 50% off and 85% right in sign). Trends between faces are barely tested. No measured case had a halogen, a precursor or a large ligand, or was on Mo or a compound.", "A random 75 early fragments were searched again, about three times as hard and from another seed. In rev-vdW-DF2 that found a state over 0.1 eV lower (3% of a mean formation energy) in 6 of them, by at most 0.8 eV. The larger ones among them had had about 50 to 65 starts on PET-MAD, where later ones have 112."], "adsorption_energy_eV": {"reaction": "CO(g) → CO*", "rev-vdW-DF2": -0.76, "r²SCAN+rVV10": -0.72, "optB88-vdW": -0.73, "RPBE": -0.32, "range": "0.44 eV, 70% of their mean size (0.04 eV without RPBE)", "signs": "agree"}, "formation_energy_eV": {"reaction": "CH4(g) + H2O(g) → CO* + 3 H2(g)", "rev-vdW-DF2": 1.99, "r²SCAN+rVV10": 2.36, "optB88-vdW": 1.9, "RPBE": 2.4, "range": "0.50 eV, 23% of their mean size (0.46 eV without RPBE)", "signs": "agree"}, "desorption": {"about": "Whole, by detailed balance with an ideal gas, assuming that every collision sticks with no barrier, on 15 sites a nm². It may react sooner. The adsorbate's atoms vibrate harmonically on a rigid slab, with imaginary modes and those under 50 cm⁻¹ raised to that, which understates the entropy of what is loosely bound.", "°C": [200, 300, 400], "rev-vdW-DF2_zero_point_change_on_adsorbing_eV": 0.07, "free_energy_of_adsorption_at_10_Pa_eV": {"rev-vdW-DF2": [0.41, 0.64, 0.87], "r²SCAN+rVV10": [0.45, 0.69, 0.92], "optB88-vdW": [0.44, 0.67, 0.9], "RPBE": [0.85, 1.09, 1.32]}, "log10_rate_constant_per_s": {"rev-vdW-DF2": [8.5, 9.8, 10.6], "r²SCAN+rVV10": [9.0, 10.2, 11.0], "optB88-vdW": [8.8, 10.0, 10.8], "RPBE": [13.3, 13.7, 14.0], "range": [4.8, 3.9, 3.4], "range_without_RPBE": [0.5, 0.4, 0.4]}}, "in_rev-vdW-DF2": {"bonded": "C to 1 Mo", "bonds_to_the_slab_Å": {"C1–Mo(s)": [2.02]}, "own_bonds_Å": {"C1–O2": 1.16}, "bader_charge_e": -0.41, "bader_charges_e": {"C1": 0.71, "O2": -1.12}, "work_function_eV": {"clean": 4.58, "with_it": 4.77}, "d_band_centre_of_the_bonded_atoms_when_clean_eV": -0.28, "largest_move_of_a_slab_atom_Å": 0.38, "wavenumbers_cm-1": "54 104 385 409 434 1905", "poses_and_their_eV_above_it_on_the_structures_mesh": [["C to 1 Mo", 0.0], ["C to 1 Si", 0.15]], "structure_Å": "C1 0.00 0.00 1.01; O2 -0.03 0.11 2.17; Mo(s) 0.12 -0.12 -1.00"}, "run_times": ["a search for a fragment's poses with the learned potential PET-MAD (86 atoms): 204 s on 16 vCPUs (AMD EPYC).", "relaxations with a learned potential, and not DFT (86 atoms): 4 s on one shared H100.", "rev-vdW-DF2 relaxation of a slab, 4 runs (84 to 86 atoms): 23 to 149 s each on 16 vCPUs (AMD EPYC).", "rev-vdW-DF2 single point on a slab, with a search for lower electronic states, 3 runs (84 to 86 atoms): 16 to 249 s each on 16 vCPUs (AMD EPYC).", "r²SCAN+rVV10 single point on a slab, with a search for lower electronic states, 2 runs (84 to 86 atoms): 92 to 156 s each on 16 vCPUs (AMD EPYC).", "optB88-vdW single point on a slab, with a search for lower electronic states, 2 runs (84 to 86 atoms): 29 to 58 s each on 16 vCPUs (AMD EPYC).", "RPBE single point on a slab, with a search for lower electronic states, 2 runs (84 to 86 atoms): 41 to 46 s each on 16 vCPUs (AMD EPYC).", "rev-vdW-DF2 force constants of an adsorbate by finite differences in the DFT code (86 atoms): 213 s on 16 vCPUs (AMD EPYC)."]}